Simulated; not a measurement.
{"formula": "Pb5Zr2Ti3O15", "space_group": "Pmm2", "property": "surface energy and band edges", "of": {"face": "(1 0 0)", "terminations": ["Zr2Ti3O10, with Pb5O5 at 1.99 Å beneath it as cut", "Pb5O5, with Zr2Ti3O10 at 1.99 Å beneath it as cut"]}, "method": {"name": "r²SCAN on a slab, with HSE06 for the band edges that are marked so", "program": "dft", "known_error": "In our tests on ten faces, ionisation energies were on average 0.4 eV off in HSE06 and 0.8 in r²SCAN, and up to 1.1 and 1.7 too low (MgO), and seven faces' affinities 0.3 and 0.4 eV off on average, and up to 0.9 and 1.2; the surface energy is untested."}, "notes": ["The cut breaks 17.4 Pb–O (2.50 to 2.92 Å), 3.5 Ti–O (2.03 Å) and 2.3 Zr–O (2.04 Å) bonds per nm², for the two new faces together.", "The slab's two sides differ, so its energy and stress are their means, and any pair of numbers is in the order of the terminations.", "The slab is bare and stoichiometric. A learned potential (PET-OMat) chose its cut and starting positions, from which r²SCAN relaxed it, with its middle held. A reconstruction may have been missed.", "The remaining notes are on the crystal's structure and ground state.", "The gap in r²SCAN is typically 20 to 30% too narrow, by our tests."], "caution": "Some of these results are doubtful; see the notes after them.", "structure": {"cell": {"a": 3.986, "b": 19.749, "c": 4.356}, "sites": [["Pb", "1a", 0, 0, 0], ["Pb", "2g", 0, 0.2096, -0.0001], ["Pb", "2g", 0, 0.4034, -0.0016], ["Zr", "2h", 0.5, 0.1049, 0.4406], ["Ti", "1d", 0.5, 0.5, 0.447], ["Ti", "2h", 0.5, 0.3066, 0.4475], ["O", "1b", 0, 0.5, 0.3573], ["O", "1c", 0.5, 0, 0.3588], ["O", "1d", 0.5, 0.5, 0.8467], ["O", "2g", 0, 0.1051, 0.3404], ["O", "2g", 0, 0.3064, 0.3561], ["O", "2h", 0.5, 0.1039, 0.89], ["O", "2h", 0.5, 0.2108, 0.3495], ["O", "2h", 0.5, 0.3062, 0.8479], ["O", "2h", 0.5, 0.4034, 0.3455]], "relaxed_in": "r²SCAN", "starting_structure": "a calculated one from the Materials Project", "slab": {"atoms": 125, "thickness_A": 19.9, "surface_cell": {"a": 4.36, "b": 19.75, "gamma": 90.0}}}, "values": {"mean_surface_energy_J_per_m2": 0.79, "ionisation_energy_eV": [5.56, 4.97], "electron_affinity_eV": [3.13, 2.54], "ionisation_energy_hse06_eV": [5.92, 5.31], "electron_affinity_hse06_eV": [2.56, 1.96], "mean_tensile_surface_stress_averaged_over_directions_N_per_m": 1.7, "outer_atoms_move_out_from_slab_middle_A": [{"Zr": 0.07, "Ti": -0.26, "O": {"least": -0.29, "greatest": 0.27}}, {"Pb": {"least": -0.19, "greatest": 0.07}, "O": {"least": -0.22, "greatest": 0.11}}]}, "ground_state": {"method": "r²SCAN", "program": "dft", "energy_above_hull_meV_per_atom": 27, "magnetic_order": "none"}, "notes_on_the_results": {"notes": ["The surface stress isn't converged with thickness: a thinner slab gives 1.9 N/m.", "The values leave out spin–orbit coupling, which takes the crystal's gap from 2.42 to 2.40 eV, and can move both band edges."]}, "run_times": {"this_property": ["The learned potential PET-OMat, first guess at the structure, which DFT may not use (25 atoms): 10 s on 4 vCPUs (AMD EPYC).", "The learned potential PET-OMat, screening and relaxations of candidate slabs, 4 runs (at most 128 atoms): from 90 s (1 face) to 8.7 min (14 faces) on 16 vCPUs (AMD EPYC), summing to 15 min.", "r²SCAN single point, 19 runs: from 15 s (75 atoms, 3 k-points, cell with vacuum) to 8.8 min (125 atoms, 42 k-points, cell with vacuum) on 16 vCPUs (AMD EPYC), summing to 48 min.", "r²SCAN single point, 4 runs: from 22 s (25 atoms, 42 k-points) to 50 s (50 atoms, 8 k-points, cell with vacuum) on 4 vCPUs (AMD EPYC), summing to 2.2 min.", "r²SCAN relaxation in a fixed cell, 5 runs (cell with vacuum): from 36 s (50 atoms, 10 k-points, 9 steps) to 88 s (100 atoms, 10 k-points, 9 steps) on 16 vCPUs (AMD EPYC), summing to 4.8 min.", "r²SCAN single point with band energies, 2 runs (cell with vacuum): 2.5 min (125 atoms, 10 k-points, bands at 15 k-points) and 2.7 min (100 atoms, 18 k-points, bands at 26 k-points) on 16 vCPUs (AMD EPYC).", "r²SCAN single point with band energies, 2 runs (25 atoms, 30 k-points, bands at 1 k-point): 17 to 18 s each on 4 vCPUs (AMD EPYC).", "HSE06 single point with band energies (25 atoms, 30 k-points, bands at 5 k-points): 51 s on 16 vCPUs (AMD EPYC).", "HSE06 single point, 2 runs (cell with vacuum): 1.9 min (50 atoms, 8 k-points) and 2.2 min (75 atoms, 3 k-points) on 16 vCPUs (AMD EPYC).", "Together these used 21 vCPU-hours.", "These runs were for 7 cuts of its faces together."]}}